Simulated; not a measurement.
{"formula": "Ca6Te5Se", "space_group": "C2/m", "property": "effective masses", "method": {"name": "r²SCAN+rVV10 without spin–orbit coupling or phonons, as the bare bands' conductivity masses, averaged over each edge's carriers at 300 K", "program": "The DFT code and BoltzTraP2 26.3.1", "known_error": "In our tests against HSE06 with spin–orbit coupling, r²SCAN's mean masses were 8% off for the electrons of 12 semiconductors and 13% off for the holes of nine, which were mostly too light."}, "notes": ["A carrier's mass is the harmonic mean over directions.", "The distance to the next band is the least at one k-point, among the states within 0.1 eV of the edge.", "Spin–orbit coupling on its heavy atoms can change the masses markedly.", "Coordinates of k are in the reciprocal axes of the conventional cell.", "The remaining notes are on the crystal's structure and ground state.", "The gap in r²SCAN+rVV10 is typically 20 to 30% too narrow, by our tests.", "With spin–orbit coupling a gap in r²SCAN+rVV10 is usually too narrow, so it needn't be nearer the real one than the gap without."], "structure": {"cell": {"a": 7.69, "b": 13.314, "c": 7.684, "beta": 109.51}, "sites": [["Ca", "4i", 0.2599, 0, 0.7449], ["Ca", "8j", 0.2421, 0.3391, 0.7439], ["Te", "2a", 0, 0, 0], ["Te", "4g", 0, 0.3307, 0], ["Te", "4h", 0, 0.1664, 0.5], ["Se", "2d", 0, 0.5, 0.5]], "relaxed_in": "r²SCAN+rVV10", "starting_structure": "a calculated one from the Alexandria database"}, "values": {"electron_mass_mₑ": 0.37, "electron_masses_by_direction_mₑ": {"along b": 0.38, "across that direction": 0.37}, "electron_density_of_states_mass_mₑ": 0.96, "effective_density_of_conduction_states_at_300_K_per_cm3": 2.4e+19, "conduction_bottom_at": "zone-boundary point k = (0.5, 0.5, −0.5)", "distance_to_the_next_conduction_band_eV": 0.55, "hole_mass_mₑ": 0.62, "hole_masses_by_direction_mₑ": {"at 3° from [101]": 0.6, "across that direction": 0.64}, "hole_density_of_states_mass_mₑ": 0.95, "effective_density_of_valence_states_at_300_K_per_cm3": 2.3e+19, "valence_top_at": "Γ", "distance_to_the_next_valence_band_eV": 0.0}, "ground_state": {"method": "r²SCAN+rVV10", "program": "dft", "energy_above_hull_meV_per_atom": 13, "magnetic_order": "none"}, "run_times": {"this_property": ["r²SCAN+rVV10 single point with band energies, 6 runs (12 atoms, 3×3×3 k-mesh): from 10 s (bands at 52 k-points) to 32 s (bands at 320 k-points) on 16 vCPUs (AMD EPYC), summing to 2.1 min.", "BoltzTraP2, band interpolation and Boltzmann transport (12 atoms, 5 bands, 751 irreducible k-points): 27 s on 4 vCPUs (AMD EPYC).", "Together these used 35 vCPU-minutes."]}}